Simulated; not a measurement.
{"formula": "K3V3O8", "space_group": "P-3m1", "property": "shifts of the vibrations at Γ with pressure", "method": {"name": "harmonic modes at Γ, from force constants by displacements in r²SCAN+U, in cells with 2% less and more volume, with the shape and atoms relaxed, in the same magnetic order", "program": "The DFT code, with our own scripts for the modes and their slopes", "known_error": "We haven't tested a magnet's slopes against measurement, but in 14 insulators without moments, half of 62 measured slopes, all under 10 cm⁻¹ per GPa, were met within 0.4."}, "notes": ["A Grüneisen parameter is −d ln ν/d ln V, and a slope is that times the frequency over the bulk modulus, both at zero pressure and 0 K.", "In our tests, two codes' Grüneisen parameters differed by up to 0.15 for lines above 170 cm⁻¹, and mostly by up to 0.4 for those from 90 to 150, and none under 90 was compared. For a line near 90 cm⁻¹ that pressure softens fast, they were −5.9 and −4.4.", "Polar modes are taken at their transverse frequencies.", "The magnetic order lowers the symmetry, and so splits some lines. Their means are given.", "The remaining notes are on the crystal's structure and ground state.", "The measured crystal that matches it was made under high pressure, and may be only metastable at normal pressure.", "In our tests on oxides, the gap in r²SCAN with a U missed measured ones by 0.5 eV on average, and was about as often too wide as too narrow.", "r²SCAN+U can choose the wrong magnetic order, or give one to a crystal that really has none."], "caution": "Some of these results are doubtful; see the notes after them.", "structure": {"cell": {"a": 5.641, "c": 7.375}, "sites": [["K", "1a", 0, 0, 0], ["K", "2d", "1/3", "2/3", 0.3152], ["V", "1b", 0, 0, 0.5], ["V", "2d", "1/3", "2/3", 0.743], ["O", "2d", "1/3", "2/3", 0.9662], ["O", "6i", 0.1667, 0.8333, 0.6608]], "relaxed_in": "r²SCAN+U (U = 1 eV on V)", "starting_structure": "a measured one from the Crystallography Open Database"}, "values": {"highest_mode_slope_cm-1_per_GPa": 5.3, "highest_mode_gruneisen_parameter": 0.32, "least_gruneisen_parameter_of_modes_from_50_cm-1": 0.06, "modes": [{"frequency_cm-1": 62, "symmetry": "Eg", "allowed_in": "Raman", "gruneisen_parameter": 7.2, "slope_cm-1_per_GPa": 7.6, "kinetic_energy_and_motion": "O 68%, K 18%"}, {"frequency_cm-1": 62, "symmetry": "Eu", "allowed_in": "infrared", "gruneisen_parameter": 4.9, "slope_cm-1_per_GPa": 5.2, "kinetic_energy_and_motion": "K 79%, O 17%"}, {"frequency_cm-1": 121, "symmetry": "A2u", "allowed_in": "infrared", "gruneisen_parameter": 4.9, "slope_cm-1_per_GPa": 10.3, "kinetic_energy_and_motion": "K 91%"}, {"frequency_cm-1": 127, "symmetry": "A1g", "allowed_in": "Raman", "gruneisen_parameter": 2.4, "slope_cm-1_per_GPa": 5.1, "kinetic_energy_and_motion": "K 76%, V 16%"}, {"frequency_cm-1": 129, "symmetry": "Eu", "allowed_in": "infrared", "gruneisen_parameter": 0.2, "slope_cm-1_per_GPa": 0.5, "kinetic_energy_and_motion": "O 79%, K 20%"}, {"frequency_cm-1": 144, "symmetry": "Eg", "allowed_in": "Raman", "gruneisen_parameter": 1.1, "slope_cm-1_per_GPa": 2.8, "kinetic_energy_and_motion": "O 62%, K 29%"}, {"frequency_cm-1": 150, "symmetry": "A2g", "allowed_in": "neither Raman nor infrared", "gruneisen_parameter": 1.0, "slope_cm-1_per_GPa": 2.6, "kinetic_energy_and_motion": "O 100%"}, {"frequency_cm-1": 171, "symmetry": "A2u", "allowed_in": "infrared", "gruneisen_parameter": 3.81, "slope_cm-1_per_GPa": 11.2, "kinetic_energy_and_motion": "K 75%"}, {"frequency_cm-1": 178, "symmetry": "Eu", "allowed_in": "infrared", "gruneisen_parameter": 1.83, "slope_cm-1_per_GPa": 5.6, "kinetic_energy_and_motion": "K 70%, O 20%"}, {"frequency_cm-1": 185, "symmetry": "Eg", "allowed_in": "Raman", "gruneisen_parameter": 1.71, "slope_cm-1_per_GPa": 5.4, "kinetic_energy_and_motion": "K 52%, O 33%"}, {"frequency_cm-1": 232, "symmetry": "A1u", "allowed_in": "neither Raman nor infrared", "gruneisen_parameter": 0.43, "slope_cm-1_per_GPa": 1.7, "kinetic_energy_and_motion": "O 100%"}, {"frequency_cm-1": 235, "symmetry": "A1g", "allowed_in": "Raman", "gruneisen_parameter": 2.14, "slope_cm-1_per_GPa": 8.6, "kinetic_energy_and_motion": "V 40%, O 38%, K 22%"}, {"frequency_cm-1": 274, "symmetry": "Eu", "allowed_in": "infrared", "gruneisen_parameter": 0.84, "slope_cm-1_per_GPa": 3.9, "kinetic_energy_and_motion": "V 59%, O 41%"}, {"frequency_cm-1": 306, "symmetry": "A2u", "allowed_in": "infrared", "gruneisen_parameter": 1.22, "slope_cm-1_per_GPa": 6.4, "kinetic_energy_and_motion": "V 83%"}, {"frequency_cm-1": 345, "symmetry": "Eg", "allowed_in": "Raman", "gruneisen_parameter": 0.06, "slope_cm-1_per_GPa": 0.4, "kinetic_energy_and_motion": "O 92%"}, {"frequency_cm-1": 350, "symmetry": "Eu", "allowed_in": "infrared", "gruneisen_parameter": 0.61, "slope_cm-1_per_GPa": 3.7, "kinetic_energy_and_motion": "O 78%, V 22%"}, {"frequency_cm-1": 388, "symmetry": "Eg", "allowed_in": "Raman", "gruneisen_parameter": 0.37, "slope_cm-1_per_GPa": 2.5, "kinetic_energy_and_motion": "O 85%"}, {"frequency_cm-1": 393, "symmetry": "A2u", "allowed_in": "infrared", "gruneisen_parameter": 0.19, "slope_cm-1_per_GPa": 1.2, "kinetic_energy_and_motion": "O 70%, V 29%"}, {"frequency_cm-1": 394, "symmetry": "A1g", "allowed_in": "Raman", "gruneisen_parameter": 0.48, "slope_cm-1_per_GPa": 3.2, "kinetic_energy_and_motion": "O 86%"}, {"frequency_cm-1": 397, "symmetry": "Eu", "allowed_in": "infrared", "gruneisen_parameter": 0.13, "slope_cm-1_per_GPa": 0.9, "kinetic_energy_and_motion": "O 67%, V 32%"}, {"frequency_cm-1": 687, "symmetry": "Eg", "allowed_in": "Raman", "gruneisen_parameter": 0.68, "slope_cm-1_per_GPa": 8.0, "kinetic_energy_and_motion": "O 61%, V 39%; stretches V–O"}, {"frequency_cm-1": 750, "symmetry": "Eu", "allowed_in": "infrared", "gruneisen_parameter": 0.44, "slope_cm-1_per_GPa": 5.6, "kinetic_energy_and_motion": "O 66%, V 34%; stretches V–O"}, {"frequency_cm-1": 825, "symmetry": "A2u", "allowed_in": "infrared", "gruneisen_parameter": 0.44, "slope_cm-1_per_GPa": 6.2, "kinetic_energy_and_motion": "O 87%; stretches V–O"}, {"frequency_cm-1": 875, "symmetry": "A1g", "allowed_in": "Raman", "gruneisen_parameter": 0.37, "slope_cm-1_per_GPa": 5.6, "kinetic_energy_and_motion": "O 98%; stretches V–O"}, {"frequency_cm-1": 938, "symmetry": "A2u", "allowed_in": "infrared", "gruneisen_parameter": 0.4, "slope_cm-1_per_GPa": 6.4, "kinetic_energy_and_motion": "O 80%, V 20%; stretches V–O"}, {"frequency_cm-1": 967, "symmetry": "A1g", "allowed_in": "Raman", "gruneisen_parameter": 0.32, "slope_cm-1_per_GPa": 5.3, "kinetic_energy_and_motion": "O 71%, V 29%; stretches V–O"}], "bulk_modulus_GPa": 58, "percent_change_of_axes_for_1_percent_of_volume": {"a": 0.25, "c": 0.49}}, "ground_state": {"method": "r²SCAN+U", "program": "dft", "energy_above_hull_meV_per_atom": 0, "magnetic_order": "antiferromagnetic"}, "notes_on_the_results": {"notes": ["Its harmonic spectrum, by frozen waves, has a mode of 19i cm⁻¹ at A, so the crystal may distort at 0 K, and all of this is for the undistorted structure."]}, "run_times": {"this_property": ["r²SCAN+U relaxation in a fixed cell, 9 runs (28 atoms, 108 k-points, spin-polarised): from 34 s (2 steps) to 80 s (6 steps) on 16 vCPUs (AMD EPYC), summing to 8.8 min.", "r²SCAN+U finite-difference Γ-point phonons with their ground state, 3 runs (28 atoms, 72 k-points, spin-polarised): 8.6 to 38 min each on 16 vCPUs, summing to 58 min.", "Together these used 18 vCPU-hours."]}}